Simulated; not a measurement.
{"formula": "Y4PBr6", "space_group": "Pbam", "property": "electric field gradients and quadrupole couplings", "method": {"name": "r²SCAN+rVV10", "program": "dft", "known_error": "In our tests on 74 crystals, 83 quadrupole couplings of various elements lay typically 10% from the measured ones, and within 25% four times in five, though small ones can be far off."}, "notes": ["The gradients are for atoms at rest. Vzz is the tensor's principal value of largest size. A coupling is the size of eQVzz/h, for the isotope's tabulated quadrupole moment Q (Stone, IAEA, INDC(NDS)-0833, 2021). A site's number counts its element's sites in the structure's order."], "caution": "Some of these results are doubtful; see the notes after them.", "structure": {"cell": {"a": 12.931, "b": 13.697, "c": 3.985}, "sites": [["Y", "4g", 0.1202, 0.1563, 0], ["Y", "4h", 0.1144, 0.9215, 0.5], ["P", "2a", 0, 0, 0], ["Br", "4g", 0.2531, 0.8345, 0], ["Br", "4h", 0.0039, 0.2603, 0.5], ["Br", "4h", 0.2392, 0.5846, 0.5]], "relaxed_in": "r²SCAN+rVV10", "starting_structure": "a guess, made by putting other elements into another crystal's structure, and relaxing or resizing it with learned potentials"}, "values": {"sites": {"Y1": {"Vzz_1e21_V_per_m2": -5.31, "asymmetry": 0.04}, "Y2": {"Vzz_1e21_V_per_m2": 4.87, "asymmetry": 0.03}, "P": {"Vzz_1e21_V_per_m2": 0.5, "asymmetry": 0.6}, "Br1": {"Vzz_1e21_V_per_m2": -12.1, "asymmetry": 0.91, "Vzz_axis": "at 82° to its shortest bond (to Y)", "isotope": "79Br", "quadrupole_coupling_size_MHz": 90.3, "highest_NQR_line_MHz": 51.0}, "Br2": {"Vzz_1e21_V_per_m2": -2.01, "asymmetry": 0.8, "Vzz_axis": "at 84° to its shortest bond (to Y)", "isotope": "79Br", "quadrupole_coupling_size_MHz": 15.0, "highest_NQR_line_MHz": 8.26}, "Br3": {"Vzz_1e21_V_per_m2": -1.97, "asymmetry": 0.73, "Vzz_axis": "at 83° to its shortest bond (to Y)", "isotope": "79Br", "quadrupole_coupling_size_MHz": 14.7, "highest_NQR_line_MHz": 7.99}}}, "ground_state": {"method": "r²SCAN+rVV10", "program": "dft", "energy_above_hull_meV_per_atom": 2, "magnetic_order": "none"}, "notes_on_the_results": {"notes": ["By Löwdin's projections, Br1's p orbital along the axis of Vzz holds 1.89 electrons, and the two across it 1.78 each on average; Br2's p orbital along the axis of Vzz holds 1.79 electrons, and the two across it 1.78 each on average; Br3's p orbital along the axis of Vzz holds 1.79 electrons, and the two across it 1.78 each on average. These counts move charge from anions to cations, so they compare only between sites with like neighbours, and to about 0.03 electron. In our tests an imbalance of under 0.2 electron followed the gradient poorly.", "At Y1, Y2 and P, a coarser mesh of k-points may change the gradient by up to a quarter, or by 0.04 × 10²¹ V/m² where it is small.", "Where the asymmetry is near 1, Vzz's sign and axis say little."]}, "run_times": {"this_property": ["r²SCAN+rVV10 single point with electric field gradients, 2 runs (22 atoms): 24 s (132 k-points) and 52 s (288 k-points) on 16 vCPUs (Intel Xeon).", "r²SCAN+rVV10 single point (22 atoms, 132 k-points): 44 s on 16 vCPUs (Intel Xeon).", "Together these used 32 vCPU-minutes."]}}